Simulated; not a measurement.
{"formula": "Ba2YSnO6", "space_group": "Fm-3m", "property": "plasma frequency and Fermi velocity", "method": {"name": "r²SCAN", "program": "The DFT code and BoltzTraP2 26.3.1", "known_error": "In our tests on 28 metals, its plasma frequencies missed the measured ones by 13% in the median and were mostly too high, most of all in the magnets Fe and FeSn, at 1.7 and 2.6 times the measured."}, "notes": ["BoltzTraP2 interpolated the bands from 752 irreducible k-points. The sums over the Fermi surface are at 300 K, without spin–orbit coupling. The plasma frequency is Drude's, unscreened. All electrons are taken to have one mean free path λ, which isn't calculated. Correlations that make electrons heavier are left out.", "These are the figures of the magnetic order that is given, and can change much with that order.", "The remaining notes are on the crystal's structure and ground state.", "r²SCAN can give a metal moments that are too large, or that the real one lacks, and can choose the wrong order."], "caution": "The crystal's structure or ground state is in some doubt; see the notes after the results.", "structure": {"cell": {"a": 8.544}, "sites": [["Ba", "8c", 0.25, 0.25, 0.25], ["Y", "4a", 0, 0, 0], ["Sn", "4b", 0.5, 0.5, 0.5], ["O", "24e", 0.2596, 0, 0]], "relaxed_in": "r²SCAN", "starting_structure": "a calculated one from the Open Quantum Materials Database"}, "values": {"plasma_frequency_eV": 1.66, "rms_fermi_velocity_1e5_m_per_s": 1.68, "resistivity_times_mean_free_path_1e-16_ohm_m2": 33.2, "spin_polarisation_of_current_percent": -100}, "ground_state": {"method": "r²SCAN", "program": "dft", "energy_above_hull_meV_per_atom": 59, "magnetic_order": "ferromagnetic"}, "notes_on_the_results": {"notes": ["The mean plasma frequency is 0.02 eV for the majority spin and 1.66 eV for the minority spin, which add in squares. In these sums the two spins have 0.00 and 0.58 states per eV and atom. With one relaxation time, the current's spin polarisation is 100%, in favour of the minority spin.", "The remaining notes are on the crystal's structure and ground state.", "The crystal's carriers and moments are those of holes in its anions' p bands. A functional without exact exchange spreads such holes too far, and so can a hybrid on the same symmetric structure. A real crystal would probably trap them, on single anions or in bonds between two, and not be a magnetic metal."]}, "run_times": {"this_property": ["r²SCAN single point with band energies (10 atoms, 8×8×8 k-mesh, bands at 29 k-points, spin-polarised): 17 s on 4 vCPUs (AMD EPYC).", "r²SCAN single point with band energies, 8 runs (10 atoms, 8×8×8 k-mesh, spin-polarised): from 9 s (bands at 56 k-points) to 20 s (bands at 320 k-points) on 16 vCPUs (AMD EPYC), summing to 2.1 min.", "BoltzTraP2, band interpolation and Boltzmann transport, 5 runs (10 atoms, 11 bands): from 5 s (29 irreducible k-points) to 14 s (752 irreducible k-points) on 4 vCPUs (AMD EPYC), summing to 38 s.", "Together these used 38 vCPU-minutes."]}}